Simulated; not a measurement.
{"title": "HF splitting its H–F bond, from starts over TiF and O, on fluorinated rutile TiO₂(110), with 5.2 terminal F and 5.2 bridging F per nm²", "sort": "a cation's further halogenation", "process": "chemical etching, by neutral molecules or atoms in a vacuum, with no ions, light or solvent", "equation": "*TiF + HF(g) → *TiF–F + H (on 1 O)", "notation": "A star marks an atom that is bound to the rest of the solid, a dot a dangling bond, and (g) one molecule or atom in the gas. A cation is written with every halogen that touches it, shared ones included, and without its other anions, so that isn't its valence.", "surface": "fluorinated rutile TiO₂(110), with 5.2 terminal F and 5.2 bridging F per nm².", "molecules": ["HF, hydrogen fluoride"], "series": [{"series": "A molecule parts over two of the surface's atoms (the proton's relay: none; the surface: fluorinated rutile TiO₂(110), with 5.2 terminal F and 5.2 bridging F per nm²; the site: 1; the cation's halogens: F; the atoms to which its halves are drawn: Ti and O)", "what_changes": "the etchant", "here": "HF"}, {"series": "A molecule parts over two of the surface's atoms (the etchant: HF; the surface: fluorinated rutile TiO₂(110), with 5.2 terminal F and 5.2 bridging F per nm²; the site: 1; the cation's halogens: F; the atoms to which its halves are drawn: Ti and O)", "what_changes": "the proton's relay", "here": "none"}, {"series": "A molecule parts over two of the surface's atoms (the etchant: HF; the proton's relay: none; the cation's halogens: F; the atoms to which its halves are drawn: a cation and O)", "what_changes": "the surface and its site", "here": "fluorinated rutile TiO₂(110), with 5.2 terminal F and 5.2 bridging F per nm²; site 1, Ti and O"}], "method": {"slab": "The slab was cut from the bulk crystal, with 3 trilayers, of which the lowest is held. Some of the top layer's O were each exchanged for two F, at places that were sought with the learned potential PET-MAD and ranked in r²SCAN+rVV10. Its back has split water, which stands in for the crystal below. For this record DFT relaxed all but the 54 held atoms of the slab's 132 (Ti₃₆H₁₂O₇₂F₁₂), in a periodic cell of 10.97 by 10.97 Å at 72° (1.15 nm²) that is 25 Å high.", "dft": "Plane-wave PAW DFT, with a cutoff of 570 eV (around which the plane waves fade out), a 2×2 mesh of k-points shifted from Γ by 0.5 and 0.5 of a step, Gaussian smearing of 0.01 eV and a dipole correction. Each gas is one molecule in a box, at the same cutoff. Structures were converged on r²SCAN+rVV10's own forces, to 0.03 eV/Å unless a doubt says otherwise, by our optimiser, in which a learned potential only chooses the next point. Each energy is then a single point with a search for lower electronic states, magnetic ones included. The values in HSE06-D3(BJ), rev-vdW-DF2, RPBE and ωB97M-V are such single points on r²SCAN+rVV10's structures, and not those methods' own minima or saddles. RPBE has no dispersion term, so can put a state that dispersion binds, as it does a large adsorbed molecule, far too high.", "search": "Paths were searched with the potential PET-MAD (PET-MAD-S 1.6, learned from r²SCAN without spin), with D3(BJ) added. From 5 choices of reacting atoms it relaxed 129 poses with the bonds half made, tried to climb from 13 of them to saddles, and drove the bonds from 10 other starts, and found 17 paths, repeats included. 2 of the lowest paths were then tried in DFT. The record gives one that runs downhill from the gas if there is one, and otherwise the lowest, preferring those without side reactions. Each saddle has a negative curvature in DFT, and was followed down on both sides. A lower path, or another reaction altogether, may exist. Any barrier between the gas and the path's start wasn't searched for in DFT. Beside those counts, a second search from 25 new starts, with another learned potential, offered DFT two further paths. The path that is given came from it. DFT's first path ends with a whole molecule of HF, and has its top at +0.38 eV and its products at +0.35 eV, from the reactants apart in r²SCAN+rVV10. So DFT tried again with up to three other proposals that end in the named product, and the record gives the best of those.", "zero_point_terms": "They are harmonic, from the vibrations of 11 atoms at and around the reacting bonds, with all the others held.", "warnings": "The optimiser's points go through the program's interface for dynamics, which can warn of a trajectory's energy whenever the search jumps to an unrelated structure. A real change of electronic state at a given structure shows against its single point, and is then listed as a doubt."}, "known_errors": ["This sort of step hasn't been checked against measurements. Where 17 saddles from the same search were set against experiments, mostly for small molecules on silicon and metals, r²SCAN+rVV10's energy from the gas was off by 0.38 eV on average (70% of their mean size), and too low in 16.", "In a random 44 steps with a whole barrier, a harder search from another seed moved that by a mean 0.04 eV (3%), and lowered no highest saddle by over 0.05 eV, but in two it found only a barrier 0.3 or 0.5 eV (5 or 48%) higher. Of eight with a partial or stray path, it lowered one by 1.05 eV (75% of those barriers' mean). Of 11 with no barrier, it gave a saddle in one. ", "Energies are electronic ones, extrapolated to no smearing, with no zero-point, thermal or entropy terms and no spin–orbit coupling. They hold for this slab and coverage, and the slab's size wasn't varied for this case."], "doubts": ["Some of these results are doubtful; see the notes after them."], "reacting_bonds": {"mechanism_searched": "The molecule's F goes to Ti. Its H is drawn towards O, but may end elsewhere.", "site_and_mechanism": "over two bonded atoms", "bonds_to_form": ["Ti97–F133"], "bonds_to_break": ["F133–H134"], "pairs_that_the_search_drew_together": ["O114–H134"], "bonds_free_to_break_or_stay": ["Ti97–O114"]}, "outcome": "One saddle was found on the path. ", "values": [{"quantity": "barrier", "definition": "The energy of the saddle less that of the path's start.", "eV": {"r²SCAN+rVV10": 1.16, "HSE06-D3(BJ)": 1.37, "rev-vdW-DF2": 1.13, "RPBE": 1.19, "ωB97M-V": 1.34}, "agreement": "The slab's 4 methods with dispersion span 0.24 eV, or 21% of r²SCAN+rVV10's value.", "zero_point_term_to_add_eV": {"r²SCAN+rVV10": -0.04}}, {"quantity": "saddle's energy from the gas", "definition": "The energy of the saddle less that of the reactants apart. It's negative where the saddle lies below the gas's level.", "eV": {"r²SCAN+rVV10": 0.86, "HSE06-D3(BJ)": 1.13, "rev-vdW-DF2": 0.93, "RPBE": 1.23, "ωB97M-V": 1.08}, "agreement": "The slab's 4 methods with dispersion agree on the sign, and span 0.27 eV, or 31% of r²SCAN+rVV10's value. RPBE, without dispersion, has the same sign as r²SCAN+rVV10.", "zero_point_term_to_add_eV": {"r²SCAN+rVV10": 0.02}}, {"quantity": "reverse barrier", "definition": "The energy of the saddle less that of the path's end.", "eV": {"r²SCAN+rVV10": 0.23, "HSE06-D3(BJ)": 0.25, "rev-vdW-DF2": 0.2, "RPBE": 0.26, "ωB97M-V": 0.34}, "agreement": "The slab's 4 methods with dispersion span 0.14 eV, or 61% of r²SCAN+rVV10's value.", "zero_point_term_to_add_eV": {"r²SCAN+rVV10": -0.13}}, {"quantity": "largest rise", "definition": "Each method's own largest rise from one state to a later one, between the reactants and the products, among the states that it calculated. In r²SCAN+rVV10 it's from the path's start to the saddle.", "eV": {"r²SCAN+rVV10": 1.16, "HSE06-D3(BJ)": 1.37, "rev-vdW-DF2": 1.13, "RPBE": 1.23, "ωB97M-V": 1.34}, "agreement": "The slab's 4 methods with dispersion span 0.24 eV, or 21% of r²SCAN+rVV10's value.", "zero_point_term_to_add_eV": {"r²SCAN+rVV10": -0.04}}, {"quantity": "adsorption energy", "definition": "The energy of the path's start less that of the reactants apart. It's negative where the gas binds, before it reacts. Only places near the reacting sites were searched.", "eV": {"r²SCAN+rVV10": -0.3, "HSE06-D3(BJ)": -0.24, "rev-vdW-DF2": -0.2, "RPBE": 0.04, "ωB97M-V": -0.26}, "agreement": "The slab's 4 methods with dispersion agree on the sign, and span 0.10 eV, or 33% of r²SCAN+rVV10's value. RPBE, without dispersion, has the opposite sign to r²SCAN+rVV10.", "zero_point_term_to_add_eV": {"r²SCAN+rVV10": 0.06}}, {"quantity": "reaction energy", "definition": "The energy of the path's end less that of the reactants apart. It's negative where the step releases energy. The product is the minimum in which this path ends, and may not be the lowest.", "eV": {"r²SCAN+rVV10": 0.62, "HSE06-D3(BJ)": 0.87, "rev-vdW-DF2": 0.73, "RPBE": 0.96, "ωB97M-V": 0.74}, "agreement": "The slab's 4 methods with dispersion agree on the sign, and span 0.25 eV, or 40% of r²SCAN+rVV10's value. RPBE, without dispersion, has the same sign as r²SCAN+rVV10.", "zero_point_term_to_add_eV": {"r²SCAN+rVV10": 0.15}}, {"quantity": "reaction energy to the lowest product found", "definition": "The energy of the same bond's splitting, to the lowest product found, which another step's search on this surface had reached, and DFT relaxed again here. No path to that product was calculated. This case's series take this value. Its route or site: over two bonded atoms. In it O85 is bonded to H134, Ti67 and Ti72; Ti97 is bonded to F133, F130, O117, F129, O118 and F124; F133 is bonded to Ti97; H134 is bonded to O85. The lowest product also has Ti97–F124 and Ti97–F129 formed, and O85–Ti97, Ti97–O109 and Ti97–O114 parted, which its energy includes. In the lowest product H134 lies 2.8 Å under Ti97, where it may not get directly from the gas.", "eV": {"r²SCAN+rVV10": 0.07, "HSE06-D3(BJ)": 0.33, "rev-vdW-DF2": 0.07, "RPBE": 0.0, "ωB97M-V": 0.15}, "agreement": "The slab's 4 methods with dispersion agree on the sign, and span 0.26 eV."}], "rate_constants": {"about": "log₁₀ of rates in s⁻¹ over one saddle at one site, by harmonic transition-state theory. Each takes its method's energies, and r²SCAN+rVV10's quantum vibrations of the atoms that the zero-point terms cover, with those under 50 cm⁻¹ raised to that. The spread is that of the methods with dispersion. It isn't the whole error, since tunnelling, other paths, anharmonic motion and the other atoms' entropy are left out. None is given where a barrier is too low for the theory, or from a molecule that the method binds by under 3kT. They haven't been checked against measurements, and aren't rates of growth or etching.", "tables": [{"of": "From the gas over the saddle. It's for a free site and an ideal gas at 1 Torr, and holds while adsorbed molecules mostly desorb again. None is given where they would mostly fill the site.", "rates": [{"celsius": 25, "log10_per_second": {"r²SCAN+rVV10": -12.1, "HSE06-D3(BJ)": -16.6, "rev-vdW-DF2": -13.3, "RPBE": -18.3, "ωB97M-V": -15.9}, "spread_in_decades": 4.5}, {"celsius": 250, "log10_per_second": {"r²SCAN+rVV10": -6.0, "HSE06-D3(BJ)": -8.6, "rev-vdW-DF2": -6.7, "RPBE": -9.5, "ωB97M-V": -8.1}, "spread_in_decades": 2.6}, {"celsius": 600, "log10_per_second": {"r²SCAN+rVV10": -2.7, "HSE06-D3(BJ)": -4.2, "rev-vdW-DF2": -3.1, "RPBE": -4.8, "ωB97M-V": -4.0}, "spread_in_decades": 1.5}]}, {"of": "From the path's start over the saddle. The molecule can desorb instead, so this doesn't rank gases by how readily they react.", "rates": [{"celsius": 25, "log10_per_second": {"r²SCAN+rVV10": -7.0, "HSE06-D3(BJ)": -10.5, "rev-vdW-DF2": -6.6, "RPBE": null, "ωB97M-V": -10.1}, "spread_in_decades": 3.9}, {"celsius": 250, "log10_per_second": {"r²SCAN+rVV10": 0.9, "HSE06-D3(BJ)": -1.1, "rev-vdW-DF2": 1.1, "RPBE": null, "ωB97M-V": -0.9}, "spread_in_decades": 2.2}, {"celsius": 600, "log10_per_second": {"r²SCAN+rVV10": 5.0, "HSE06-D3(BJ)": null, "rev-vdW-DF2": null, "RPBE": null, "ωB97M-V": null}}]}, {"of": "Backwards from the path's end over the saddle.", "rates": [{"celsius": 25, "log10_per_second": {"r²SCAN+rVV10": 10.7, "HSE06-D3(BJ)": 10.4, "rev-vdW-DF2": 11.3, "RPBE": 10.2, "ωB97M-V": 8.9}, "spread_in_decades": 2.4}, {"celsius": 250, "log10_per_second": {"r²SCAN+rVV10": 11.6, "HSE06-D3(BJ)": 11.4, "rev-vdW-DF2": 11.9, "RPBE": 11.3, "ωB97M-V": 10.6}, "spread_in_decades": 1.3}, {"celsius": 600, "log10_per_second": {"r²SCAN+rVV10": 12.1, "HSE06-D3(BJ)": 12.0, "rev-vdW-DF2": 12.3, "RPBE": 11.9, "ωB97M-V": 11.5}, "spread_in_decades": 0.8}]}]}, "states": {"about": "All of these are r²SCAN+rVV10's, unless a key names another method. An atom's number is its place in the cell, and a bonded neighbour is any atom within about 1.3 times the sum of the covalent radii, which at a saddle can be a mere contact. Energies count from the surface before the step, with any arriving gas far away. An imaginary wavenumber is from DFT's curvature along a direction that the optimiser's model gave, so its size is a lower limit. Stiff vibrations are the harmonic ones above 1300 cm⁻¹, of the atoms around the reacting bonds alone. A slab's gap and edges are those of the whole thin slab at its k-points, surface states and underside included, so they aren't the material's own. Those points omit Γ, so they can overstate even the slab's gap, and serve only to compare states. Where a molecule has no bound empty level, its LUMO is a state of its box. The dipole is the whole cell's, and is positive where its positive end is on top.", "in_order": [{"state": "the surface before the step", "is": "a minimum", "lengths_Å": {"Ti97–O114": 2.02}, "bonded_neighbours_Å": {"Ti97": "F130 1.75, O118 1.92, O117 1.93, O109 2.02, O114 2.02, O85 2.08", "O114": "Ti107 1.86, Ti102 2.02, Ti97 2.02"}, "bader_charges_e": {"Ti97": 2.4, "O114": -1.17}, "gap_eV": {"r²SCAN+rVV10": 2.2, "HSE06-D3(BJ)": 3.37}, "band_edges_from_the_vacuum_eV": {"r²SCAN+rVV10": {"highest_filled": -9.13, "lowest_empty": -6.92}, "HSE06-D3(BJ)": {"highest_filled": -9.97, "lowest_empty": -6.6}}, "dipole_e_Å": -1.5}, {"state": "the arriving gas", "is": "a molecule of HF", "lengths_Å": {"F133–H134": 0.92}, "stiff_vibrations_per_cm": [4095], "bonded_neighbours_Å": {"F133": "H134 0.92", "H134": "F133 0.92"}, "bader_charges_e": {"F133": -0.72, "H134": 0.72}, "homo_lumo_gap_eV": {"r²SCAN+rVV10": 9.73, "HSE06-D3(BJ)": 10.74}}, {"state": "the path's start", "is": "a minimum", "energy_eV": -0.3, "lengths_Å": {"Ti97–F133": 3.98, "F133–H134": 0.93, "O114–H134": 2.94, "Ti97–O114": 2.01}, "stiff_vibrations_per_cm": [3891], "bonded_neighbours_Å": {"Ti97": "F130 1.75, O118 1.93, O117 1.93, O109 2.01, O114 2.01, O85 2.09", "O114": "Ti107 1.84, Ti97 2.01, Ti102 2.04", "F133": "H134 0.93", "H134": "F133 0.93"}, "bader_charges_e": {"Ti97": 2.4, "O114": -1.16, "F133": -0.74, "H134": 0.74, "sum over the atoms from the gas": 0.0}, "gap_eV": {"r²SCAN+rVV10": 2.21, "HSE06-D3(BJ)": 3.38}, "dipole_e_Å": -1.62}, {"state": "the saddle", "is": "a saddle", "energy_eV": 0.86, "lengths_Å": {"Ti97–F133": 2.01, "F133–H134": 1.12, "O114–H134": 1.22, "Ti97–O114": 2.41}, "angles_deg": {"H134–F133–Ti97": 84, "O114–Ti97–F133": 61}, "imaginary_wavenumber_per_cm": 432, "stiff_vibrations_per_cm": [1657], "bonded_neighbours_Å": {"Ti97": "F130 1.74, F133 2.01, O117 1.88, O118 1.91, O109 2.08, O114 2.41", "O114": "H134 1.22, Ti102 1.93, Ti107 2.02, Ti97 2.41", "F133": "H134 1.12, Ti97 2.01", "H134": "F133 1.12, O114 1.22"}, "bader_charges_e": {"Ti97": 2.38, "O114": -1.24, "F133": -0.69, "H134": 0.68, "sum over the atoms from the gas": -0.01}, "gap_eV": {"r²SCAN+rVV10": 2.21, "HSE06-D3(BJ)": 3.37}, "dipole_e_Å": -1.51, "other_bonds_since_the_reactants": "O85–Ti97 parted"}, {"state": "the path's end", "is": "a minimum", "energy_eV": 0.62, "lengths_Å": {"Ti97–F133": 1.79, "F133–H134": 1.96, "O114–H134": 0.98, "Ti97–O114": 2.29}, "stiff_vibrations_per_cm": [3560], "bonded_neighbours_Å": {"Ti97": "F130 1.75, F133 1.79, O117 1.98, O118 2.02, O109 2.14, O114 2.29", "O114": "H134 0.98, Ti102 2.10, Ti107 2.12, Ti97 2.29", "F133": "Ti97 1.79", "H134": "O114 0.98"}, "bader_charges_e": {"Ti97": 2.4, "O114": -1.26, "F133": -0.6, "H134": 0.63, "sum over the atoms from the gas": 0.03}, "gap_eV": {"r²SCAN+rVV10": 2.21, "HSE06-D3(BJ)": 3.38}, "dipole_e_Å": -1.53, "other_bonds_since_the_reactants": "O85–Ti97 parted"}]}, "structures": {"about": "Positions in Å of the reacting groups and the atoms that hold them, with the vacuum along +z. The minima and saddles are r²SCAN+rVV10's. The slab is periodic in its plane, so two bonded atoms may be printed a cell apart.", "the path's start": "O85 3.33 10.45 12.82; Ti97 3.38 10.39 14.90; Ti102 1.00 8.62 14.85; Ti107 0.28 12.11 14.78; O109 3.75 12.36 14.79; O114 1.38 10.62 14.80; O117 2.91 8.51 14.77; O118 5.30 10.26 14.79; F130 3.36 10.41 16.66; F133 0.87 11.10 17.90; H134 1.01 10.21 17.69", "the saddle": "O85 3.31 10.46 12.77; Ti97 3.59 10.28 15.64; Ti102 1.04 8.73 14.85; Ti107 0.17 12.26 14.63; O109 3.71 12.25 14.99; O114 1.28 10.63 15.05; O117 2.99 8.62 14.98; O118 5.32 10.24 14.83; F130 4.33 9.74 17.12; F133 2.32 10.99 17.03; H134 1.55 10.86 16.22", "the path's end": "O85 3.31 10.46 12.76; Ti97 3.50 10.33 15.79; Ti102 1.09 8.56 14.83; Ti107 0.15 12.31 14.62; O109 3.73 12.28 14.92; O114 1.33 10.62 15.12; O117 2.97 8.60 14.99; O118 5.31 10.23 14.89; F130 4.28 9.52 17.12; F133 2.67 11.25 17.07; H134 1.10 10.64 16.07"}, "notes_on_the_results": {"doubts": ["Binding on this face swings with the number of layers. On the bare slab, split water is bound about 0.1 eV (8%) more strongly than the mean for six and seven layers, and NH₃ within 2% of it. The slab's highest filled level lies in its lower half, about 0.3 eV inside the upper half's gap. The slab's lowest empty level lies in its lower half, about 0.2 eV inside the upper half's gap. This is the ordered form. One in which a few F have changed places with in-plane O is lower by about 0.01 eV for each F."]}, "run_times": ["search for the step's paths with the learned potential PET-MAD and D3(BJ) (134 atoms): 2,608 s on 16 vCPUs (Intel Xeon).", "starts for a second search with the learned potential PET-MAD and D3(BJ) (134 atoms): 374 s on 8 vCPUs (AMD EPYC).", "searches for saddles and their ends with a learned potential, and not DFT (134 atoms): 63 s on one shared H100.", "single points on a second search's paths with the learned potential PET-MAD and D3(BJ) (134 atoms): 217 s on 4 vCPUs (AMD EPYC).", "r²SCAN+rVV10 relaxation, with the learned potential PET-MAD choosing the steps, 9 runs (132 to 134 atoms): 119 to 362 s each on 16 vCPUs (AMD EPYC, AMD EPYC 9755, Intel Xeon, Intel Xeon 6975P-C).", "r²SCAN+rVV10 single point, with a search for lower electronic states, 15 runs (132 to 134 atoms): 241 to 856 s each on 16 vCPUs (AMD EPYC, AMD EPYC 9755, Intel Xeon).", "r²SCAN+rVV10 relaxation of a molecule in the DFT code, with the learned potential PET-MAD choosing the steps (2 atoms): 11 s on 8 vCPUs (AMD EPYC).", "r²SCAN+rVV10 single point of a molecule in the DFT code, with a search for lower electronic states (2 atoms): 17 s on 8 vCPUs (AMD EPYC).", "r²SCAN+rVV10 search for saddles and their ends in the DFT code, with the learned potential PET-MAD choosing the steps, 2 runs (134 atoms): 869 to 2,054 s each on 16 vCPUs (AMD EPYC).", "search for the lowest product with the learned potential PET-MAD and D3(BJ) (134 atoms): 406 s on 16 vCPUs (AMD EPYC).", "rev-vdW-DF2 single point, with a search for lower electronic states, 2 runs (132 to 134 atoms): 132 to 191 s each on 16 vCPUs (AMD EPYC 9755, Intel Xeon).", "RPBE single point, with a search for lower electronic states, 2 runs (132 to 134 atoms): 181 to 182 s each on 16 vCPUs (AMD EPYC 9755, Intel Xeon).", "HSE06-D3(BJ) single point, with a search for lower electronic states (134 atoms): 34 s on one H100.", "ωB97M-V single point, with a search for lower electronic states, 2 runs (132 to 134 atoms): 82 to 84 s each on one H100.", "rev-vdW-DF2 single point of a molecule in the DFT code, with a search for lower electronic states (2 atoms): 9 s on 8 vCPUs (AMD EPYC).", "RPBE single point of a molecule in the DFT code, with a search for lower electronic states (2 atoms): 6 s on 8 vCPUs (AMD EPYC).", "HSE06-D3(BJ) single point of a molecule in the DFT code, with a search for lower electronic states (2 atoms): 12 s on 8 vCPUs (AMD EPYC).", "ωB97M-V single point of a molecule in the DFT code, with a search for lower electronic states (2 atoms): 30 s on 8 vCPUs (AMD EPYC).", "HSE06-D3(BJ) single point, with a search for lower electronic states (132 atoms): 1,357 s on 16 vCPUs (Intel Xeon).", "a run of the DFT code that needed more memory, 2 runs (132 to 134 atoms): 1,510 to 1,551 s each on 16 vCPUs (AMD EPYC, AMD EPYC 9R45).", "rev-vdW-DF2 single points on 3 structures in the DFT code, with a search for lower electronic states, 2 runs (134 atoms): 466 to 617 s each on 16 vCPUs (Intel Xeon).", "RPBE single points on 3 structures in the DFT code, with a search for lower electronic states, 2 runs (134 atoms): 338 to 343 s each on 16 vCPUs (AMD EPYC, Intel Xeon).", "HSE06-D3(BJ) single points on 3 structures in the DFT code, with a search for lower electronic states (134 atoms): 4,383 s on 16 vCPUs (AMD EPYC).", "ωB97M-V single points on 3 structures in the DFT code, with a search for lower electronic states (134 atoms): 19,244 s on 32 vCPUs (Intel Xeon).", "r²SCAN+rVV10 force constants by finite differences in the DFT code, 8 runs (132 to 134 atoms): 1,018 to 3,525 s each on 16 vCPUs (AMD EPYC, Intel Xeon).", "r²SCAN+rVV10 force constants by finite differences in the DFT code (2 atoms): 25 s on 8 vCPUs (AMD EPYC).", "HSE06-D3(BJ) single points on 3 structures in the DFT code, with a search for lower electronic states (134 atoms): 96 s on one H100.", "ωB97M-V single points on 3 structures in the DFT code, with a search for lower electronic states (134 atoms): 258 s on one H100."]}